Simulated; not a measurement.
{"formula": "LaTeF", "space_group": "P-6m2", "property": "band gap", "method": {"name": "HSE06, without phonons or spin–orbit coupling, but for the values that name the coupling", "program": "dft", "known_error": "In our tests on 150 semiconductors to which it gave 1 to 4 eV, HSE06 missed the measured gap by 0.3 eV on average, and was up to about 1 eV too narrow in ionic ones."}, "notes": ["The change that spin–orbit coupling makes to the gap is from HSE06 made self-consistent with it.", "In our tests on 16 gaps under 4 eV, HSE06 with the coupling was 0.2 eV narrower than measured on average, and it can be 1 eV narrower in an ionic crystal."], "values": {"band_gap_eV": 1.39, "gap_type": "direct", "valence_top_at": "Γ", "conduction_bottom_at": "Γ", "least_direct_gap_eV": 1.39, "band_gap_with_spin_orbit_eV": 1.09, "least_direct_gap_with_spin_orbit_eV": 1.09}, "structure": {"cell": {"a": 4.307, "c": 4.554}, "sites": [["La", "1a", 0, 0, 0], ["Te", "1d", "1/3", "2/3", 0.5], ["F", "1e", "2/3", "1/3", 0]], "relaxed_in": "r²SCAN", "starting_structure": "a calculated one from the Alexandria database"}, "ground_state": {"method": "r²SCAN", "program": "dft", "energy_above_hull_meV_per_atom": 0, "band_gap_eV": 1.06, "band_gap_with_spin_orbit_eV": 0.8, "magnetic_order": "none"}, "run_times": {"this_property": ["HSE06 single point, 2 runs (3 atoms): 6 s (4×4×4 k-mesh) and 10 s (294 k-points) on 16 vCPUs (AMD EPYC).", "HSE06+SOC single point (3 atoms, 4×4×4 k-mesh): 18 s on 16 vCPUs (AMD EPYC).", "Together these used 9.1 vCPU-minutes."]}}